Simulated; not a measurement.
{"formula": "NaSn2(PO4)3", "space_group": "R-3c", "property": "point defect", "of": {"defect": "Sb on Sn's site"}, "method": {"name": "DD-RSH-CAM supercell at one k-point, with the atoms held where r²SCAN left them after a search in PBEsol, and corrected for its size", "program": "VASP 6.6.1, with our DFT code for the band gap and the permittivities, and pydefect 0.10.1 for the correction", "known_error": "Seventeen donors' levels were 0.19 eV from measured ones on average, but the six deeper than 0.1 eV were 0.4 off and the worst 1.7."}, "notes": ["Charges from +1 to −1 were calculated, in a supercell of 108 atoms whose images lie 8.9 Å apart. There, at one mean-value k-point, away from Γ, VASP relaxed eleven defect structures with PBEsol, and then, with r²SCAN, the best at each charge that the defect held. A relaxation stops, often at its first step in the second functional, once it is predicted to gain under 4 meV more in the first or 8 meV in the second, and that gain is counted. One that runs out of steps may have up to 50 meV left. The size correction (after Kumagai and Oba) uses a static permittivity of 6.2 to 6.7 by axis.", "VASP then ran DD-RSH-CAM on three of the defect's structures and on the perfect cell, with the atoms held. Those are the states that were stable in r²SCAN or might become so, and the hybrid hasn't tested any other charge. The valence-band top is the perfect cell's highest level, moved by r²SCAN's step from its k-point to the true top, and the gap of 8.3 eV is DD-RSH-CAM's by our DFT code. These values leave out spin–orbit coupling, which hardly changes the ground state's gap. DD-RSH-CAM's share of exact exchange falls from 100% at short range to 38% at long range, which is the inverse of the crystal's electronic permittivity, and is half way between at 0.3 Å.", "The exact exchange is cut off at 7.0 Å, the radius of a sphere of the supercell's volume, but the nearest images lie only 8.9 Å apart. A bond's or an ion's electrons spread over an Å or two, so they partly exchange with their own copies, which lowers the valence band, and can put a level in DD-RSH-CAM too high in the gap by perhaps 0.2 eV.", "The remaining notes are on the crystal's structure and ground state.", "The gap in r²SCAN is typically 20 to 30% too narrow, by our tests."], "caution": "Some of these results are doubtful; see the notes after them.", "structure": {"cell": {"a": 8.673, "c": 22.231}, "sites": [["Na", "6b", 0, 0, 0], ["Sn", "12c", 0, 0, 0.1452], ["P", "18e", 0.2926, 0, 0.25], ["O", "36f", 0.0182, 0.2053, 0.1929], ["O", "36f", 0.0222, 0.1887, 0.9146]], "relaxed_in": "r²SCAN", "starting_structure": "a calculated one from the Materials Project"}, "values": {"stable_charges": null, "transition_levels": null}, "ground_state": {"method": "r²SCAN", "program": "our DFT code", "energy_above_hull_meV_per_atom": 0, "magnetic_order": "none"}, "notes_on_the_results": {"notes": ["Its levels in DD-RSH-CAM aren't settled, since the exact exchange reaches too far for a supercell of this shape.", "Counting from the valence-band top, the study from r²SCAN's energies, in HSE06's gap of 5.4 eV, has (+1/−1) at 3.41 eV. That puts (+1/−1) 1.95 eV below HSE06's conduction-band bottom.", "These further numbers aren't settled. By DD-RSH-CAM's own states, at +1, 0 and −1, (+1/−1) lies 2.18 eV below the conduction-band bottom.", "Another form of this crystal is 1 meV per atom lower, so this one may be unstable to a distortion that this supercell can't hold."]}, "run_times": {"this_property": ["Our DFT code, r²SCAN DFPT permittivity and Born charges with their ground state (36 atoms, 25 k-points, further k-points of its own for the field's response): 22 s on 16 vCPUs (AMD EPYC).", "Our DFT code, RPA@r²SCAN dielectric matrix at one q-point with its ground state (36 atoms, 1 k-point, 2,014 empty bands, 150 eV screening cutoff): 66 s on 16 vCPUs (AMD EPYC).", "Our DFT code, DD-RSH-CAM single point (36 atoms, 16 k-points): 63 s on 16 vCPUs (Intel Xeon).", "Our DFT code, r²SCAN single point (36 atoms, 25 k-points): 17 s on 4 vCPUs (Intel Xeon).", "Our DFT code, HSE06 single point (36 atoms, 16 k-points): 93 s on 16 vCPUs (Intel Xeon).", "Our DFT code, r²SCAN single point with band energies (36 atoms, 50 k-points, bands at 4 k-points): 30 s on 16 vCPUs (Intel Xeon).", "Our DFT code, r²SCAN DFPT Γ-point phonons, permittivity and Born charges with their ground state (36 atoms, 25 k-points, further k-points of its own for the field's response): 47 s on 16 vCPUs (AMD EPYC).", "pydefect, finite-size charge corrections, 12 runs: 2 to 4 s each on 4 vCPUs (AMD EPYC), summing to 31 s.", "Its runs, timed or not, include those on the perfect crystal, and the semilocal search for the defect's structures."]}}